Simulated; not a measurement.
{"formula": "BaGa2HfCl8", "space_group": "P2/m", "property": "band gap", "method": {"name": "HSE06, without phonons or spin–orbit coupling, but for the values that name the coupling", "program": "dft", "known_error": "In our tests on 31 oxides and halides of Zn, Cd, Ga, In, Ge, Sn or Sb, HSE06's gap was nearly always narrower than the measured one, by 0.55 eV on average."}, "notes": ["The change that spin–orbit coupling makes to the gap is from HSE06 made self-consistent with it.", "Coordinates of k are in the reciprocal axes of the conventional cell."], "caution": "The crystal's structure or ground state is in some doubt; see the notes after the results.", "values": {"band_gap_eV": 3.44, "gap_type": "indirect", "valence_top_at": "zone-boundary point k = (0, 0.5, 0.5)", "conduction_bottom_at": "zone-boundary point k = (0.5, 0, 0)", "least_direct_gap_eV": 3.59, "least_direct_gap_at": "Γ", "band_gap_with_spin_orbit_eV": 3.42, "least_direct_gap_with_spin_orbit_eV": 3.57}, "structure": {"cell": {"a": 5.84, "b": 8.759, "c": 7.262, "beta": 109.86}, "sites": [["Ba", "1a", 0, 0, 0], ["Ga", "2l", 0.5, 0.2443, 0.5], ["Hf", "1b", 0, 0.5, 0], ["Cl", "2m", 0.5363, 0, 0.2622], ["Cl", "2n", 0.4257, 0.5, 0.1968], ["Cl", "4o", 0.0523, 0.2972, 0.7788]], "relaxed_in": "r²SCAN+rVV10", "starting_structure": "a calculated one from the Alexandria database"}, "ground_state": {"method": "r²SCAN+rVV10", "program": "dft", "energy_above_hull_meV_per_atom": 124, "band_gap_eV": 2.79, "band_gap_with_spin_orbit_eV": 2.76, "magnetic_order": "none"}, "notes_on_the_results": {"notes": ["The remaining notes are on the crystal's structure and ground state.", "The crystal's relaxation moved far from the starting structure."]}, "run_times": {"this_property": ["HSE06 single point with band energies, 2 runs (12 atoms): 14 s (12 k-points, bands at 2 k-points) and 22 s (36 k-points, bands at 7 k-points) on 16 vCPUs (Intel Xeon).", "HSE06+SOC single point with band energies (12 atoms, 12 k-points, bands at 2 k-points): 45 s on 16 vCPUs (Intel Xeon).", "Together these used 22 vCPU-minutes."]}}